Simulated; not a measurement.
{"formula": "Hf3TeCl7", "space_group": "Cm", "property": "orbital make-up of the electronic states", "method": {"name": "r²SCAN+rVV10, with Löwdin's projections of the states", "program": "our DFT code", "known_error": "In our tests on 61 crystals, our DFT code and VASP agreed within 0.05 eV on a centre and 1 point on a share nine times in ten, but another choice of orbitals often changes a share by 10 to 60% of itself, and typically moves a centre by 0.1 eV, or by 0.3 for an early metal's d and 0.7 for a metal's p."}, "notes": ["Our DFT code projects the states on free atoms' orbitals, made orthogonal by Löwdin's method, and our own script averages over energy, so counts and shares are approximate.", "A shell's centre is the mean energy of the middle 80% of its filled states, over all its element's atoms, and its marks are the means around their 10% and 90% points. Its count includes its share of the bonds, so a formally empty shell has one too.", "Energies are from the valence-band top, and states are counted down to −17 eV. A shell may have gaps between its marks, so its centre is a mean and needn't be a level. Weight in a distant band can pull a mark far out, and the centre too.", "The shares of the highest filled and the lowest empty state are means over any states that are degenerate with them. Those within 0.3 eV can differ, since a flatter band nearby can outweigh that state.", "The rest of the states lies in shells that aren't named, such as most elements' outer s, or in no orbital, as between the atoms. Most metals' empty p shells aren't projected on, so their neighbours' counts and shares take in part of that weight.", "These states are calculated without spin–orbit coupling, which would split Hf 5d and Te 5p.", "The remaining notes are on the crystal's structure and ground state.", "r²SCAN+rVV10 can choose the wrong magnetic order, or give one to a crystal that really has none."], "caution": "The crystal's structure or ground state is in some doubt; see the notes after the results.", "values": {"filled_shells": {"Hf 5d": {"electrons_per_atom": 2.6, "centre_eV": -3.51, "lower_mark_eV": -7.3, "upper_mark_eV": -0.1}, "Te 5s": {"electrons_per_atom": 1.8, "centre_eV": -11.06, "lower_mark_eV": -11.2, "upper_mark_eV": -7.2}, "Te 5p": {"electrons_per_atom": 4.3, "centre_eV": -2.43, "lower_mark_eV": -4.4, "upper_mark_eV": -1.5}, "Cl 3p": {"electrons_per_atom": 5.3, "centre_eV": -5.0, "lower_mark_eV": -6.3, "upper_mark_eV": -3.6}}, "shares_within_0.3_eV_of_the_valence_band_top_percent": {"Hf 5d": 77, "Cl 3p": 10, "Te 5p": 8, "Te 5s": 1, "the rest": 4}, "shares_within_0.3_eV_of_the_conduction_band_bottom_percent": {"Hf 5d": 81, "Cl 3p": 8, "Te 5p": 7, "the rest": 5}, "shares_of_the_highest_filled_state_percent": {"Hf 5d": 76, "Te 5p": 11, "Cl 3p": 9, "Te 5s": 1, "the rest": 3}, "shares_of_the_lowest_empty_state_percent": {"Hf 5d": 81, "Cl 3p": 8, "Te 5p": 6, "the rest": 5}}, "structure": {"cell": {"a": 12.601, "b": 7.04, "c": 6.754, "beta": 93.63}, "sites": [["Hf", "2a", 0, 0, 0], ["Hf", "4b", 0.226, 0.2118, 0.0085], ["Te", "2a", 0.1279, 0, 0.6844], ["Cl", "2a", 0.3194, 0, 0.2605], ["Cl", "2a", 0.655, 0, 0.809], ["Cl", "2a", 0.8252, 0, 0.2186], ["Cl", "4b", 0.0716, 0.2595, 0.2201], ["Cl", "4b", 0.3909, 0.2437, 0.8172]], "relaxed_in": "r²SCAN+rVV10", "starting_structure": "a calculated one from the Alexandria database"}, "ground_state": {"method": "r²SCAN+rVV10", "program": "our DFT code", "energy_above_hull_meV_per_atom": 32, "magnetic_order": "antiferromagnetic"}, "notes_on_the_results": {"notes": ["The remaining notes are on the crystal's structure and ground state.", "In r²SCAN+rVV10, a gap as narrow as this crystal's is often half the real one, or less."]}, "run_times": {"this_property": ["Our DFT code, r²SCAN+rVV10 single point with density of states (22 atoms, 5×5×5 k-mesh, 9×9×9 k-mesh for the density of states, spin-polarised): 16 min on 16 vCPUs (Intel Xeon)."]}}